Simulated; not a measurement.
{"formula": "BaCaCuF7", "space_group": "P2_1/c", "property": "effective masses", "method": {"name": "r²SCAN without spin–orbit coupling or phonons, as the bare bands' conductivity masses, averaged over each edge's carriers at 300 K", "program": "The DFT code and BoltzTraP2 26.3.1"}, "notes": ["A carrier's mass is the harmonic mean over directions.", "The distance to the next band is the least at one k-point, among the states within 0.1 eV of the edge.", "The moments are held in their order, which a real crystal may have lost at 300 K. Another order, even of nearly the same energy, can halve or double a heavy mass.", "Values are capped at 50 mₑ. A heavier mass is only rough, and the interpolation's noise can make it far too light.", "Coordinates of k are in the reciprocal axes of the conventional cell.", "The remaining notes are on the crystal's structure and ground state.", "r²SCAN can choose the wrong magnetic order, or give one to a crystal that really has none."], "caution": "Some of these results are doubtful; see the notes after them.", "structure": {"cell": {"a": 5.484, "b": 10.86, "c": 9.375, "beta": 92.14}, "sites": [["Ba", "4e", 0.232, 0.1529, 0.4805], ["Ca", "4e", 0.2251, 0.5768, 0.3619], ["Cu", "4e", 0.3085, 0.655, 0.6972], ["F", "4e", 0.0305, 0.732, 0.7736], ["F", "4e", 0.1123, 0.5266, 0.1438], ["F", "4e", 0.1426, -0.0213, 0.1086], ["F", "4e", 0.2291, 0.7406, 0.5273], ["F", "4e", 0.4136, 0.1048, 0.9058], ["F", "4e", 0.3998, 0.5563, 0.8532], ["F", "4e", 0.5036, 0.7126, 0.2717]], "relaxed_in": "r²SCAN", "starting_structure": "a calculated one from the Materials Project"}, "values": {"electron_mass_mₑ": 32, "electron_masses_by_direction_mₑ": {"along a": 12, "normal to the ab plane": "over 50", "along b": "over 50"}, "electron_density_of_states_mass_mₑ": 16, "effective_density_of_conduction_states_at_300_K_per_cm3": 1.6e+21, "conduction_bottom_at": "zone-boundary point k = (0.5, 0.5, 0)", "distance_to_the_next_conduction_band_of_its_spin_eV": 0.0, "hole_mass_mₑ": 21, "hole_masses_by_direction_mₑ": {"at 6° from a": 10, "at 6° from the normal to the ab plane": 26, "along b": "over 50"}, "hole_density_of_states_mass_mₑ": 14, "effective_density_of_valence_states_at_300_K_per_cm3": 1.3e+21, "valence_top_at": "Γ", "distance_to_the_next_valence_band_of_its_spin_eV": 0.0}, "ground_state": {"method": "r²SCAN", "program": "dft", "energy_above_hull_meV_per_atom": 16, "magnetic_order": "antiferromagnetic"}, "notes_on_the_results": {"notes": ["Electrons, whose edge lies at the zone-boundary point k = (0.5, 0.5, 0): 11.9 mₑ along a, 100 normal to the ab plane and 5500 along b, with a harmonic mean of 31.9. Their density-of-states mass, with all bands and valleys, is 16.0 mₑ. At the edge's own wavevector, the next band of its spin lies 0.03 eV higher. Among the states within 0.1 eV of the edge, that vertical distance falls to zero.", "Holes, whose edge lies at Γ: 10.4 mₑ at 6° from a, 26.5 at 6° from the normal to the ab plane and 150 along b, with a harmonic mean of 21.4. Their density-of-states mass, with all bands and valleys, is 13.6 mₑ. At the edge's own wavevector, the next band of its spin lies 0.05 eV lower. Among the states within 0.1 eV of the edge, that vertical distance falls to zero.", "HSE06 puts the valence top at zone-boundary point k = (0, 0.5, 0.5), so the holes' masses may differ from these.", "The gap of these bands, 1.89 eV, is well under HSE06's, 3.62, but HSE06 can overstate the gaps of such compounds, so either may be the nearer.", "The remaining notes are on the crystal's structure and ground state.", "The crystal's relaxation moved far from the starting structure.", "Without a U, the gap in r²SCAN of a compound with moments on an open d shell can be several times too narrow."], "on_the_method": {"known_error": "We have no test on magnets or on bands as narrow as its electrons' and holes', whose masses depend strongly on the functional, and whose real carriers often hop as small polarons."}}, "run_times": {"this_property": ["r²SCAN single point with band energies, 6 runs (40 atoms, 72 k-points, spin-polarised): from 2.2 min (bands at 38 k-points) to 5.5 min (bands at 160 k-points) on 16 vCPUs (AMD EPYC), summing to 24 min.", "BoltzTraP2, band interpolation and Boltzmann transport (40 atoms, 36 bands, 96 irreducible k-points): 7 s on 4 vCPUs (AMD EPYC).", "Together these used 6.5 vCPU-hours."]}}